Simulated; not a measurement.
{"property": "adsorption energy", "adsorbate": "SiHMe3", "adsorbate_name": "trimethylsilane", "adsorbate_formula": "C3H10Si", "surface": "bare monoclinic HfO₂(-111)", "series": ["Adsorption of trimethylsilyl compounds, Me3SiX, on bare monoclinic HfO₂(-111), changing the group X", "Adsorption of the methylsilanes on bare monoclinic HfO₂(-111), changing the number of methyl groups", "Adsorption of SiHMe3 on bare oxides, changing the oxide", "Adsorption of SiHMe3 on monoclinic HfO₂(-111), changing how the surface is ended"], "definition": "The energy of the slab with one adsorbate, less those of the relaxed clean slab and the free adsorbate, so that a negative one means binding. It has no zero-point, thermal or spin–orbit term.", "method": "Plane-wave PAW DFT, with a dipole correction and Gaussian smearing of 0.01 eV, extrapolated to none. r²SCAN+rVV10 relaxed the slabs at a cutoff of 570 eV with the Γ point. rev-vdW-DF2, RPBE-D3, HSE06-D3 and ωB97M-V are self-consistent single points on those structures, at 510 eV (570 for ωB97M-V). D3 is the dftd3 library's, with zero damping for RPBE and Becke–Johnson damping for HSE06. The free adsorbate is in a box, at Γ, relaxed from a conformer that the learned potential OrbMol chose. The DFT code's cutoffs are the middle of a smooth edge, and its single points have its search for lower electronic states. The slab's runs have no spin, and that with the adsorbate was tested for a magnetic state.", "slab": "The slab was cut from the bulk crystal, with 3 trilayers, of which the lowest is held. Its back is bare and relaxed. Its cell has 72 O and 36 Hf, and one adsorbate on one side, which is 0.76 per nm².", "search": "The learned potential PET-MAD with D3 and another learned potential proposed poses from 240 starts and 48 further moves. DFT took a few steps in 10 trials, and went on to relax 4. The search was for the whole molecule, and didn't look for its reactions, whose products may lie much lower. Starts were put in contact, so a barrier may lie between the gas and a structure here.", "known_errors": "Against 25 measured energies of small molecules on bare MgO, TiO₂ and ZnO, r²SCAN+rVV10 passed our check. It missed them by 0.12 eV on average (20% of their mean), always binding too strongly, and changes between like cases by 0.08 eV (23%). The other methods' errors in the energies were 9% in rev-vdW-DF2, 17% in RPBE-D3, 24% in HSE06-D3 and 19% in ωB97M-V. None of those adsorbates had Si, so this case counts as unchecked. In 76 adsorptions of molecules on silicon and, less often, its oxide and nitride, mostly weak ones, the mean differences from our values corrected to CCSD(T) were 8% (0.05 eV) for r²SCAN+rVV10, 10% for rev-vdW-DF2, 12% for ωB97M-V, 15% for RPBE-D3 and 17% for HSE06-D3. In 70 random cases, two searches that were at least as thorough as this one differed by over 0.05 eV in five (by up to 1.2 eV, or about 50%), and in a sixth only one of them found a minimum with the molecule whole. So a lower structure is missed in a few per cent or more. In 25 cases, 1.3 to 2 times the area moved the energy by 0.02 eV on average (1%), and 0.19 at most. In 27 cases on nine crystalline faces, a slab half as thick again moved it by 0.01 eV on average (1%) and 0.08 at most, but on rutile TiO₂(110) the thickness moved it by up to 0.3 eV (12%).", "adsorption_energy_eV": {"r²SCAN+rVV10": -0.92, "rev-vdW-DF2": -0.75, "RPBE-D3": -0.79, "HSE06-D3": -1.05, "ωB97M-V": -0.96}, "agreement": "The 5 functionals agree on the sign. They span 0.30 eV, or 33% of r²SCAN+rVV10's value.", "log10_of_the_desorption_rate_per_s": {"about": "Only an estimate, which takes the binding energy for the barrier. Its prefactor of 1e16 per second is assumed, and could be off by two or three powers of ten. Each 0.1 eV of error in the energy is about another, and r²SCAN+rVV10 mostly binds too strongly, so the true rate is probably higher, and may lie outside the range. A reaction may come first.", "150 °C": {"r²SCAN+rVV10": 5, "range_over_the_functionals": [3, 7]}, "300 °C": {"r²SCAN+rVV10": 8, "range_over_the_functionals": [7, 9]}}, "in_r²SCAN+rVV10": {"geometry": {"about": "A bond here is a distance within 0.4 Å of the sum of two covalent radii, or 0.3 Å with H.", "binding": "1 of its H is bonded to 1 Hf of the surface.", "bonds_to_the_surface": {"adsorbate H (which had bonds to 1 Si) to surface Hf (which had bonds to 6 O)": {"ang": [2.16], "bond_index_ICOBI": [0.15]}}, "height_of_its_lowest_C_over_the_outermost_O_ang": 1.8, "its_most_changed_bonds_free_and_adsorbed_ang": {"Si–H": [[1.492, 1.514]], "Si–C": [[1.87, 1.856], [1.87, 1.859], [1.87, 1.864]]}, "largest_move_in_the_slab_but_for_H_ang": {"O": 0.26}, "shortest_distance_to_its_periodic_images_ang": 7.59}, "parts_of_the_energy_eV": {"straining_the_slab": 0.14, "straining_the_adsorbate": 0.09, "joining_the_two_in_those_shapes": -1.15}, "rVV10's_term_within_the_whole_eV": -0.42, "bader_charges_e": {"net_on_the_adsorbate's_atoms": 0.05, "at_its_closest_bonds_before_and_after": {"adsorbate H (which had bonds to 1 Si)": [-0.72, -0.73], "surface Hf (which had bonds to 6 O)": [2.69, 2.68]}}, "dipole_of_the_free_adsorbate_debye": 0.62, "shift_of_the_vacuum_level_on_adsorption_eV": -0.64, "other_relaxed_structures": [{"binding": "Its H is near enough to the surface's Hf for a long or partial bond.", "closest_bonds": ["adsorbate H (which had bonds to 1 C) to surface Hf (which had bonds to 6 O), 2.58 Å"], "energy_from_the_same_zero_eV": -0.64}], "structure": {"about": "In Å, from the slab's nearest atom, with z along the outward normal.", "cell_ang": [[11.87, 0.0, 0.0], [-4.945, 11.033, 0.0], [0.0, 0.0, 30.0]], "adsorbate": ["Si -0.45 0.80 3.36", "H 0.14 0.87 1.97", "C -0.28 -0.97 3.90", "H -0.77 -1.65 3.20", "H -0.72 -1.12 4.89", "H 0.78 -1.24 3.96", "C -2.22 1.39 3.21", "H -2.87 0.61 2.80", "H -2.25 2.31 2.62", "H -2.63 1.65 4.19", "C 0.59 2.02 4.30", "H 0.51 3.01 3.84", "H 0.26 2.09 5.34", "H 1.64 1.72 4.31"], "nearest_atoms_of_the_slab": ["Hf 0.00 0.00 0.00", "O -1.68 -3.08 1.42", "O 1.94 -0.46 0.81", "O -3.75 3.29 0.85", "O -1.19 1.81 0.03", "O -1.05 4.20 1.40", "O -4.35 -0.35 0.96", "Hf -3.16 1.22 0.24", "O -1.91 -0.52 0.51", "O 1.22 1.55 -0.72", "O 1.91 3.35 0.96", "Hf 0.06 3.44 -0.05", "Hf 3.08 1.46 0.50", "Hf -2.54 5.15 0.49", "Hf -3.20 -2.21 0.50", "O 0.41 -2.00 -0.52", "O 1.26 -4.01 0.96"]}}, "orbital_levels_from_the_vacuum_eV": {"about": "A thin slab's edges differ from a thick crystal's, and may be those of either face. An empty level within 1.2 eV of the vacuum is left out.", "r²SCAN+rVV10": {"clean_slab_over_the_whole_zone": {"highest_filled": -6.84, "lowest_empty": -2.36}, "free_adsorbate": {"highest_filled": -7.49}, "clean_slab_on_the_mesh": {"highest_filled": -6.86, "lowest_empty": -2.3}, "with_the_adsorbate_on_the_mesh": {"highest_filled": -6.22, "lowest_empty": -1.69, "shares_of_those_on_the_adsorbate": [0.0, 0.03]}}, "HSE06": {"clean_slab_over_the_whole_zone": {"highest_filled": -7.52, "lowest_empty": -1.91}, "free_adsorbate": {"highest_filled": -8.15}, "with_the_adsorbate_on_the_mesh": {"highest_filled": -6.91, "lowest_empty": -1.25, "shares_of_those_on_the_adsorbate": [0.0, 0.04]}}}, "runs_below": "They are those on the slab with its adsorbate, and any that ran out of memory. The references' had like inputs, and are left out with their warnings. The first steps were stopped after six on purpose, which the DFT code can call a failure.", "run_times": ["relaxations with a learned potential, and not DFT (122 atoms): 50 s on one shared H100.", "search for poses with the learned potential PET-MAD-S 1.6.0 and D3 (122 atoms): 1,599 s on 16 vCPUs (AMD EPYC).", "r²SCAN+rVV10 first steps from several poses in the DFT code, 3 runs (122 atoms): 358 to 953 s each on 8 vCPUs (AMD EPYC).", "r²SCAN+rVV10 relaxation, 4 runs (122 atoms): 279 to 355 s each on 8 vCPUs (AMD EPYC).", "run in the DFT code that needed more memory, 2 runs: 279 to 299 s each on 8 vCPUs (AMD EPYC).", "r²SCAN+rVV10 single point, 2 runs (122 atoms): 178 to 323 s each on 16 vCPUs (AMD EPYC, Intel Xeon).", "rev-vdW-DF2 and RPBE single points (122 atoms): 82 s on 8 vCPUs (AMD EPYC).", "HSE06 single point (122 atoms): 20 s on one H200.", "ωB97M-V single point (122 atoms): 34 s on one H200."]}